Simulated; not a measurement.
{"material": "P4/mmm MnPd(110) on Pm-3m ErMg(110)", "family": "joints between two conductors", "design": {"substrate": "ErMg", "film": "MnPd", "fit": 1}, "method": "One abrupt interface between two stoichiometric slabs in vacuum, at 0 K, with the film strained to the substrate. Indices are on the axes of each space group's standard setting. Each crystal was relaxed beforehand in r²SCAN+rVV10 in VASP. The learned potential PET-MAD ranked its faces and endings, and with D3 chose the arrangement, and but for magnetic metals and some other magnets set the film's thinning and inner displacements and each slab's far face, which DFT holds as they are. r²SCAN+rVV10 in our DFT code (PAW, 480 eV, dipole correction) relaxed up to 6 Å on each side of the interface, and the same atoms of each slab alone, for up to three pairs of endings. The values are those of the pair with the highest work of separation less the cost of its two cuts, which is the potential's less what the bare slabs gain in DFT.", "check_against_measurements": {"summary": "The works were compared with published values for 30 pairs. The 6 pairs of solid elements, whose values rest on estimated surface energies, were 0.27 J/m² off (root mean square), but the 24 of a metal on a carbide, nitride or boride, mostly measured as liquid drops and then raised by 28% (the median by which the solid metals' calculated surface energies exceed their liquids' measured surface tensions), were 1.3 J/m² too high on average, and their differences hardly beat predicting none (1.15 against 1.26 J/m²). The work functions of 41 faces, nearly all of elements, were 0.31 eV off, and 0.11 eV too low on average. Works between other compounds, and the distance, are unchecked. About a fifth of the library was added after this comparison: most of its magnets, ordered alloys and semimetals, every crystal of over 24 atoms, and those with Pr, Nd or a noble gas.", "properties": {"work of separation": {"bar": "missed, with an error in a change of 1.18 J/m², against a bar of 0.45 and 1.44 for predicting no change", "least_change_taken_as_resolved": "1.45 J/m²"}, "contact potential": {"bar": "missed, with an error in a change of 0.41 eV, against a bar of 0.30 and 0.82 for predicting no change", "least_change_taken_as_resolved": "0.45 eV"}}}, "known_limit": "Where our DFT code holds a lanthanide's 4f shell in the core, it uses pslibrary's PAW files with an added f projector. That projector was set by agreement with VASP, so a repeat in VASP isn't wholly independent.", "warnings": ["r²SCAN often makes a magnetic metal's moments too large, as it may MnPd's.", "The 4f electrons of Er are held in the core, as for a trivalent atom, by pslibrary's PAW files with an added f projector that was set by agreement with VASP.", "Nothing tests how far the two crystals would react in time, or whether this interface could be grown. Other faces, endings or oxygen contents can give very different values."], "substrate": {"formula": "ErMg", "space_group": "Pm-3m", "lattice_lengths_A": [3.749, 3.749, 3.749], "face": "(110)", "cells_in_the_ending": 1, "outer_planes_before_relaxing": "ErMg, ErMg at 2.7 Å", "on_the_relaxed_bare_face": "each element's outermost atom lies at a depth of 0.0 Å for Mg and 0.3 Å for Er", "bare_work_function_eV": 3.85}, "film": {"formula": "MnPd", "space_group": "P4/mmm", "lattice_lengths_A": [2.842, 2.842, 3.6], "face": "(110)", "cells_in_the_ending": 1, "outer_planes_before_relaxing": "MnPd, MnPd at 2.0 Å", "on_the_relaxed_bare_face": "each element's outermost atom lies at a depth of 0.0 Å for Mn and 0.1 Å for Pd", "note": "The lattice lengths are the unstrained crystal's, and the bare levels the strained film's.", "bare_work_function_eV": 4.19}, "fit": "4 cells of MnPd(110) on 3 of ErMg(110), with [001] along [001], in 59.6 Å² and 78 atoms; the film is strained by +4.1% and −1.1% in the plane and −1.7% along its normal", "values": {"work_of_separation_J_per_m2": 2.86, "shortest_distance_across_A": 2.55, "contact_potential_eV": 0.34}, "standard_errors": {}, "definitions": {"work_of_separation_J_per_m2": "The energy to part the interface into two relaxed slabs, with the film still strained.", "shortest_distance_across_A": "The shortest distance between an atom of the substrate and one of the film.", "contact_potential_eV": "The film's work function less the substrate's, on the bare faces that join."}, "search": ["the learned potential PET-MAD, with D3's dispersion, relaxed 32 placings, and has a work of separation of 3.17 J/m² for this one", "ErMg ends, before relaxing and in one cell of its face, in ErMg, ErMg at 2.7 Å", "MnPd ends, before relaxing and in one cell of its face, in MnPd, MnPd at 2.0 Å", "MnPd's (110) is (100) on the fcc-like axes that are often used for it", "the potential has no spin, and was given Y in place of Er and V in place of Mn", "in the search, magnetic MnPd kept its bulk's structure throughout"], "other_endings": [], "bonding": "shortest distance across 2.55 Å (Pd–Mg, the film's atom first); contacts within 1.17 times their covalent radii and 0.7 Å of both atoms' shortest: Pd–Mg 6.7 per nm² at 2.55–3.24 Å, Mn–Er 6.7 per nm² at 2.83–3.13 Å, Pd–Er 10.1 per nm² at 2.83–3.11 Å, Mn–Mg 6.7 per nm² at 2.90–2.92 Å", "magnetism": ["bulk MnPd is antiferromagnetic, with 4.1 µB on Mn, which came lowest from 6 collinear starts in VASP's r²SCAN before it was relaxed, by 89 meV for each magnetic atom; longer and non-collinear orders weren't tried, and the real crystal's may differ", "in our DFT code's spheres, which differ from VASP's, its magnetic atoms nearest the interface have 4.0 to 4.1 µB on Mn, against 4.4 µB on Mn at the bare face; inside the slab they have 4.1 µB on Mn", "MnPd's cells are counted as magnetic ones, and its slab's moments needn't cancel", "with spins started as in the bulk, the joined cell has −5.9 µB, and its parts 0.1"], "moments_of_the_structures_atoms_bohr_magnetons": [-0.23, -0.07, -0.04, -0.01, 0.08, 0.0, -0.05, -0.0, -0.07, -0.02, -0.23, -0.07, -0.04, -0.01, 0.07, -0.01, -0.15, -0.0, -0.08, -0.04, -0.24, -0.07, -0.04, -0.02, 0.03, -0.01, -0.14, -0.03, -0.09, -0.04, -0.07, -4.36, 4.1, -0.04, -0.01, -4.12, 4.12, 0.02, -0.0, -4.2, 4.13, 0.01, -0.07, -4.36, 4.1, -0.04, -0.01, -4.11, 4.12, -0.0, -0.0, -4.1, 4.12, 0.07, -0.07, -4.36, 4.1, -0.04, 0.01, -4.07, 4.05, -0.05, 0.05, -3.95, 4.05, 0.09, -0.07, -4.36, 4.1, -0.04, 0.01, -4.1, 4.04, -0.01, 0.05, -4.09, 4.04, 0.08], "structure": {"cell_A": [[3.749, 0.0, 0.0], [0.0, 15.904, 0.0], [0.0, 0.0, 38.4]], "symbols": "Er Mg Er Mg Er Mg Er Mg Er Mg Er Mg Er Mg Er Mg Er Mg Er Mg Er Mg Er Mg Er Mg Er Mg Er Mg Pd Mn Mn Pd Pd Mn Mn Pd Pd Mn Mn Pd Pd Mn Mn Pd Pd Mn Mn Pd Pd Mn Mn Pd Pd Mn Mn Pd Pd Mn Mn Pd Pd Mn Mn Pd Pd Mn Mn Pd Pd Mn Mn Pd Pd Mn Mn Pd", "substrate_atoms": 30, "positions_from_the_learned_potential_A": [[3.75, 15.89, 7.83], [1.87, 2.64, 7.68], [3.74, 2.65, 10.37], [1.87, 0.0, 10.45], [0.0, 0.0, 13.1], [1.87, 2.65, 13.1], [3.74, 2.65, 15.72], [1.87, 0.01, 15.76], [0.0, 15.56, 18.43], [1.86, 2.66, 18.38], [3.75, 5.29, 7.83], [1.87, 7.94, 7.68], [3.74, 7.95, 10.37], [1.87, 5.3, 10.45], [0.0, 5.3, 13.1], [1.87, 7.95, 13.1], [3.75, 7.95, 15.83], [1.87, 5.29, 15.76], [3.74, 5.63, 18.43], [1.88, 8.13, 18.63], [3.75, 10.59, 7.83], [1.87, 13.24, 7.68], [3.74, 13.25, 10.37], [1.87, 10.6, 10.45], [0.0, 10.6, 13.1], [1.87, 13.25, 13.1], [3.74, 13.25, 15.83], [1.88, 10.6, 15.81], [0.01, 10.59, 18.54], [1.89, 13.05, 18.61], [1.9, 12.56, 30.72], [0.03, 10.57, 30.72], [0.03, 12.56, 28.75], [1.9, 10.57, 28.75], [1.9, 12.56, 26.77], [0.03, 10.57, 26.77], [0.03, 12.56, 24.8], [1.9, 10.57, 24.8], [1.9, 12.56, 22.82], [0.03, 10.57, 22.82], [0.03, 12.56, 20.85], [1.9, 10.57, 20.85], [1.9, 8.58, 30.72], [0.03, 6.59, 30.72], [0.03, 8.58, 28.75], [1.9, 6.59, 28.75], [1.9, 8.58, 26.77], [0.03, 6.59, 26.77], [0.03, 8.58, 24.8], [1.9, 6.59, 24.8], [1.9, 8.58, 22.82], [0.03, 6.59, 22.82], [0.03, 8.58, 20.85], [1.9, 6.59, 20.85], [1.9, 4.61, 30.72], [0.03, 2.62, 30.72], [0.03, 4.61, 28.75], [1.9, 2.62, 28.75], [1.9, 4.61, 26.77], [0.03, 2.62, 26.77], [0.03, 4.61, 24.8], [1.9, 2.62, 24.8], [1.9, 4.61, 22.82], [0.03, 2.62, 22.82], [0.03, 4.61, 20.85], [1.9, 2.62, 20.85], [1.9, 0.63, 30.72], [0.03, 14.54, 30.72], [0.03, 0.63, 28.75], [1.9, 14.54, 28.75], [1.9, 0.63, 26.77], [0.03, 14.54, 26.77], [0.03, 0.63, 24.8], [1.9, 14.54, 24.8], [1.9, 0.63, 22.82], [0.03, 14.54, 22.82], [0.03, 0.63, 20.85], [1.9, 14.54, 20.85]], "relaxed_positions_A": [[3.75, 15.89, 7.83], [1.87, 2.64, 7.68], [3.74, 2.65, 10.37], [1.87, 0.0, 10.45], [0.0, 0.0, 13.1], [1.87, 2.65, 13.1], [3.75, 2.65, 15.77], [1.87, -0.0, 15.74], [-0.0, 15.68, 18.39], [1.87, 2.66, 18.44], [3.75, 5.29, 7.83], [1.87, 7.94, 7.68], [3.74, 7.95, 10.37], [1.87, 5.3, 10.45], [0.0, 5.3, 13.1], [1.87, 7.95, 13.1], [3.75, 7.96, 15.76], [1.87, 5.3, 15.74], [3.75, 5.53, 18.39], [1.88, 8.07, 18.48], [3.75, 10.59, 7.83], [1.87, 13.24, 7.68], [3.74, 13.25, 10.37], [1.87, 10.6, 10.45], [0.0, 10.6, 13.1], [1.87, 13.25, 13.1], [3.75, 13.24, 15.76], [1.88, 10.6, 15.73], [0.01, 10.59, 18.42], [1.88, 13.12, 18.47], [1.9, 12.55, 30.67], [0.02, 10.57, 30.67], [0.02, 12.55, 28.69], [1.9, 10.57, 28.69], [1.9, 12.55, 26.71], [0.02, 10.57, 26.71], [0.02, 12.53, 24.69], [1.89, 10.56, 24.67], [1.89, 12.57, 22.65], [0.02, 10.57, 22.61], [0.01, 12.73, 20.67], [1.89, 10.57, 20.54], [1.9, 8.58, 30.67], [0.02, 6.59, 30.67], [0.02, 8.58, 28.69], [1.9, 6.59, 28.69], [1.9, 8.58, 26.71], [0.02, 6.59, 26.71], [0.02, 8.6, 24.68], [1.89, 6.64, 24.73], [1.89, 8.56, 22.64], [0.02, 6.59, 22.72], [0.01, 8.42, 20.67], [1.89, 6.38, 20.66], [1.9, 4.6, 30.67], [0.02, 2.61, 30.67], [0.02, 4.6, 28.69], [1.9, 2.61, 28.69], [1.9, 4.6, 26.71], [0.02, 2.61, 26.71], [0.02, 4.64, 24.79], [1.9, 2.62, 24.81], [1.9, 4.62, 22.87], [0.02, 2.61, 22.92], [0.03, 4.45, 21.01], [1.9, 2.6, 21.0], [1.9, 0.63, 30.67], [0.02, 14.54, 30.67], [0.02, 0.63, 28.69], [1.9, 14.54, 28.69], [1.9, 0.63, 26.71], [0.02, 14.54, 26.71], [0.02, 0.59, 24.8], [1.89, 14.49, 24.74], [1.9, 0.6, 22.89], [0.02, 14.54, 22.74], [0.03, 0.77, 21.03], [1.89, 14.76, 20.67]], "largest_force_eV_per_A": 0.1}, "run_times": ["structure search with the learned potential PET-MAD and D3 (78 atoms): 83 s on 16 vCPUs (AMD EPYC).", "r²SCAN+rVV10 relaxation of a slab in our DFT code (78 atoms): 2,932 s on 16 vCPUs (AMD EPYC).", "r²SCAN+rVV10 single point of a slab in our DFT code (78 atoms): 10,821 s on 16 vCPUs (Intel Xeon).", "r²SCAN+rVV10 relaxation of a slab in our DFT code, 2 runs (30 to 48 atoms): 40 to 69 s each on 16 vCPUs (AMD EPYC, Intel Xeon).", "r²SCAN+rVV10 single point of a slab in our DFT code, 2 runs (30 to 48 atoms): 39 to 86 s each on 16 vCPUs (AMD EPYC, Intel Xeon)."]}